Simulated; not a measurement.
{"formula": "LaCoIr2Ga4", "space_group": "R-3m", "property": "magnetic ground state among collinear orders", "method": {"name": "r²SCAN", "program": "dft", "known_error": "On metals of V to Ni other than oxides and halides in our tests, it told rightly whether a magnet has a net moment or is an antiferromagnet in 82 of 96, made strong magnets' net moments 14% too large on average, and gave moments to 13 of 22 that have no magnetic order. Its competing phases and elements may have used any of our builds. Put on one zero, their energies agreed within 0.13 meV per atom in nine of ten, but about one magnetic run in fifty ended in another state."}, "notes": ["The moments are spins alone, and a site's is that within a sphere whose radius is about 0.4 of its atom's shortest bond.", "The values with spin–orbit coupling rest on a further run, with no atom moved and the spins started along c. All the others leave it out.", "r²SCAN puts the magnetic metals Cr, Fe and Co too low in energy beside many of their compounds, so one that has been made can seem unstable, most of all where that element is among its competing phases.", "Plain r²SCAN's moments in the antiferromagnetic metals that we tested were about right where the measured ones are large, but 1 to 2 μB too high where those are about 2 μB or less. Plain r²SCAN also gives moments, small or large, to many metals that have no magnetic order."], "caution": "Some of these results are doubtful; see the notes after them.", "structure": {"cell": {"a": 4.208, "c": 26.586}, "sites": [["La", "3a", 0, 0, 0], ["Co", "3b", 0, 0, 0.5], ["Ir", "6c", 0, 0, 0.2306], ["Ga", "6c", 0, 0, 0.1341], ["Ga", "6c", 0, 0, 0.4067]], "relaxed_in": "r²SCAN", "starting_structure": "a calculated one from the Alexandria database"}, "values": {"magnetic_order": "antiferromagnetic", "kind_of_order_is_decided_in_this_method": true, "net_moment_μB_per_formula_unit": 0.0, "site_moments_μB": {"Co": [1.15, -1.15]}, "with_spin_orbit": {"sizes_of_spin_moments_μB": {"Co": 1.13}}, "without_it_on_the_same_k_points": {"sizes_of_spin_moments_μB": {"Co": 1.14}}, "list_of_orders": [{"order": "the ground state's order (spins opposed in 2/3 of the Co–Co pairs at 4.21 Å, 1/3 at 7.29 Å and 2/3 at 9.18 Å)", "energy_meV_per_magnetic_atom": -28}, {"order": "spins opposed in none of the Co–Co pairs at 4.21 Å, none at 7.29 Å and all at 9.18 Å", "energy_meV_per_magnetic_atom": -18.2}, {"order": "spins opposed in 2/3 of the Co–Co pairs at 4.21 Å, 2/3 at 7.29 Å and 2/3 at 9.18 Å", "energy_meV_per_magnetic_atom": -15.8}, {"order": "spins opposed in 2/3 of the Co–Co pairs at 4.21 Å, 2/3 at 7.29 Å and 1/3 at 9.18 Å", "energy_meV_per_magnetic_atom": -12.2}, {"order": "parallel spins", "energy_meV_per_magnetic_atom": 0}]}, "ground_state": {"method": "r²SCAN", "program": "dft", "energy_above_hull_meV_per_atom": 89}, "notes_on_the_results": {"notes": ["By their coarse meshes of k-points, the list's energies can be several meV off.", "Spins are opposed in 2/3 of the Co–Co pairs at 4.21 Å.", "This is the lowest state found from six collinear starts. The list's distances and energies, per Co, are from rougher runs with fewer k-points, on the structure relaxed from parallel spins. With the two compared states relaxed and with the full k-points, this state lies 32 meV per Co below parallel spins. The list leaves out the state without moments, which lies at +30.", "By our own fit to the orders' energies, the couplings compete. So a non-collinear order, which this search leaves out, is likely to be lower."]}}